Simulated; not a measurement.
{"formula": "TlCeCuS3", "space_group": "Cmcm", "property": "spin–orbit splittings at the band edges", "method": {"name": "r²SCAN with spin–orbit coupling", "program": "dft", "known_error": "In our tests on 11 semiconductors with no atom heavier than tellurium, r²SCAN's split-off energies were typically 5% under the measured ones (in Carrier and Wei, arXiv:cond-mat/0403409), while its gaps are usually too narrow, and its spin splittings have had only one test against measurement (Sakano et al., arXiv:1205.3005)."}, "notes": ["The bands, and so the gap, were made self-consistent with spin–orbit coupling, with no atom moved.", "The crystal has an inversion, which with time reversal keeps every level twofold, so no band's spins are split.", "Coordinates of k are in the reciprocal axes of the conventional cell.", "The remaining notes are on the crystal's structure and ground state.", "r²SCAN leaves the 4f electron of trivalent Ce at the Fermi level, which can make an insulator a metal. A partly filled 4f shell has several states in r²SCAN, and a calculation can end in one that is up to 0.1 eV per atom above the lowest.", "r²SCAN puts Cu's and Ag's filled d levels too high, so such a compound's gap is typically 0.6 to 1.1 eV too narrow, and can close.", "With spin–orbit coupling a gap in r²SCAN is usually too narrow, so it needn't be nearer the real one than the gap without."], "caution": "The crystal's structure or ground state is in some doubt; see the notes after the results.", "structure": {"cell": {"a": 4.007, "b": 13.934, "c": 10.449}, "sites": [["Tl", "4c", 0, 0.2552, 0.25], ["Ce", "4a", 0, 0, 0], ["Cu", "4c", 0, 0.5343, 0.25], ["S", "4c", 0, 0.9405, 0.25], ["S", "8f", 0, 0.3762, 0.5662]], "relaxed_in": "r²SCAN", "starting_structure": "a calculated one from the Alexandria database"}, "values": {"r²SCAN_gap_without_the_coupling_eV": 0.76, "r²SCAN_gap_with_the_coupling_eV": 0.66, "valence_top_at": "Γ", "conduction_bottom_at": "zone-boundary point k = (0.5, 0.5, 0)", "valence_spin_splitting_meV": 0, "valence_spin_splitting_coefficient_α_eV_Å": 0, "conduction_spin_splitting_meV": 0, "conduction_spin_splitting_coefficient_α_eV_Å": 0}, "ground_state": {"method": "r²SCAN", "program": "dft", "energy_above_hull_meV_per_atom": 0, "magnetic_order": "none"}, "notes_on_the_results": {"notes": ["Without the coupling, neither edge is a threefold level that lies clear of the other bands, so no split-off energy is given.", "The remaining notes are on the crystal's structure and ground state.", "Its Ce comes out tetravalent, with no moment, which is doubtful in a compound without N, O, F or Cl: in our tests Ce was trivalent in all 30 such compounds that had a gap and a measured structure, though most of their formulas ask for that. So the real crystal, if it exists, may have moments on Ce, and then a narrower gap or none, whatever the method's usual error."]}, "run_times": {"this_property": ["r²SCAN+SOC single point with band energies (12 atoms, 81 k-points, with a search for the band edges over many further k-points): 25 s on 16 vCPUs (Intel Xeon)."]}}